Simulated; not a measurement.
{"formula": "Ca3Ni4Si4", "space_group": "Immm", "property": "optical response and colour of a metal", "method": {"name": "r²SCAN", "program": "dft", "known_error": "In our tests on 21 metals, its reflectance near 633 nm missed the measured one by 4 percentage points in the median, but by 19 to 28 in copper, TiN and AuAl₂, and in an earlier test by 38 in VN."}, "notes": ["The spectrum is that of independent particles, without local fields or spin–orbit coupling. The free electrons' damping isn't calculated, but taken as 0.1 eV. The transitions between bands are smeared by 0.1 eV, and their lifetimes, which would smooth peaks and dips, are left out.", "A reflectance is a flat surface's at normal incidence, and the colour is that of its mirror reflection in daylight. They and ε are means over polarisations. The film is free-standing and has that mean ε, and the sunlight is AM1.5G. The sphere is far smaller than the wavelength, and a value for a range is a mean over photon energy.", "The lowest plasmon is taken as the first energy at which ε₁ rises through zero with an ε₂ under 2, or under 5 if that zero is sharp. The strongest peak of energy loss can lie far higher. Over 8 eV ε₁ often grazes zero, so the plasmon can be many eV wide, and another zero could have counted. Its energy hasn't been tested against measurement."], "caution": "The crystal's structure or ground state is in some doubt; see the notes after the results.", "values": {"unscreened_plasma_energy_of_free_electrons_eV": 3.97, "least_unscreened_plasma_energy_over_polarisations_eV": 2.66, "polarisation_of_plasmon_and_onset": "along a", "lowest_plasmon_eV": 15.04, "interband_onset_eV": null, "reflectance_percent": {"450 nm": 51, "550 nm": 55, "633 nm": 58, "650 nm": 59}, "permittivity_at_633_nm": {"ε1": -5.4, "ε2": 11}, "interband_ε2": {"0.5 eV": 82, "0.75 eV": 40, "1 eV": 30, "1.25 eV": 25, "1.5 eV": 15, "2 eV": 11, "3 eV": 6.8, "5 eV": 6.0}, "plasmonic_quality_−ε1/ε2_at_633_nm": 0.5, "colour_CIELAB": {"L*": 79, "a*": 2, "b*": 5, "C*": 5}, "sunlight_absorbed_by_an_opaque_piece_percent": 39, "daylight_through_a_10_nm_film_percent": 40, "width_of_hyperbolic_range_eV": 0.0, "absorption_of_a_small_sphere_in_water_um2_per_um3": {"400 to 700 nm": 27, "700 to 1350 nm": 7.0}, "mean_interband_ε2_from_800_to_2500_nm": 34}, "structure": {"cell": {"a": 3.978, "b": 4.143, "c": 22.844}, "sites": [["Ca", "2a", 0, 0, 0], ["Ca", "4j", 0.5, 0, 0.148], ["Ni", "4i", 0, 0, 0.2479], ["Ni", "4j", 0.5, 0, 0.3989], ["Si", "4i", 0, 0, 0.4485], ["Si", "4j", 0.5, 0, 0.2983]], "relaxed_in": "r²SCAN", "starting_structure": "a calculated one from the Alexandria database"}, "ground_state": {"method": "r²SCAN", "program": "dft", "energy_above_hull_meV_per_atom": 40, "magnetic_order": "none"}, "notes_on_the_results": {"notes": ["The free electrons' plasma energy is 3.97 eV (4.9 along a, 4.1 along b and 2.7 along c). The plasmon is given for light polarised along a, where the crystal conducts best. That polarisation's ε₁ first rises through zero at 3.47 eV, but with an ε₂ of 5.3 that is too damped to count as a plasmon. The lowest zero that is sharp, or has little loss, is the plasmon at 15.04 eV.", "For light polarised along a, the ε₂ of the transitions between bands is already over 1 at 0.3 eV, the lowest energy that is looked at, so no onset is given. A clear window, in which it stays under 1 just above the plasmon, is looked for only where the plasmon lies under 5 eV.", "At 633 nm, by axis, ε is −7.4 + 12i along a, 5.6 + 11i along b and −14 + 10i along c. Depending on the polarisation, it reflects 61% along a, 38% along b and 76% along c, a contrast of 38 points.", "The absorption of a small sphere of it in water has no strong, clear peak between 0.5 and 5 eV, but rises to 59 μm² per μm³ by 5 eV. The sphere's plasmon needs ε₁ near −3.5 and a small ε₂.", "From 1.27 eV to 2.73 eV, ε₁ is negative for one polarisation and positive for another, and that is the widest of several such stretches. But to count as hyperbolic it has to be larger in size than ε₂ in both, and no such range is 0.05 eV wide. Within that stretch it comes nearest at 1.92 eV, where ε is −7.6 + 12i along a, 5.5 + 10i along b and −15 + 11i along c.", "The remaining notes are on the crystal's structure and ground state.", "Another structure of this formula, one from Alexandria in space group I-43m, lies 32 meV per atom below the crystal."]}, "run_times": {"this_property": ["r²SCAN single point with independent-particle optics (11 atoms, 324 k-points, 162-point k-mesh for the optics, 154 bands, k·p interpolation between the k-points): 2.2 min on 4 vCPUs (AMD EPYC)."]}}